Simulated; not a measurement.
{"material": "amorphous In₀.₇Sc₀.₃O₁.₂₉N₀.₁₄ on Si", "family": "amorphous insulators on silicon, germanium and other cubic channels", "design": {"channel": "Si", "host": "In", "guest": "Sc", "share": 0.3, "nitrogen": 0.1}, "what": "band alignment of amorphous In₀.₇Sc₀.₃O₁.₂₉N₀.₁₄ and Si(001), as the mean of 10 stacks", "method": "A stack is periodic, with two abrupt interfaces on Si(001), and has no native oxide, interlayer or hydrogen. No fixed charge is added. The insulator has just enough extra anions to take the electrons of the faces' cut bonds. The insulator was melted and quenched between the faces by the learned potential PET-MAD, with every mass set to 25 u, under restraints that keep the channel whole, its back bonds free of anions, the anions apart and the film unpolarised. Then r²SCAN relaxed it for up to about eight steps at one k-point, with the channel's inner planes held, and lined up the two sides by the potentials at their atoms. The insulator's edges are medians over 4 cells of the glass alone, which PET-MAD quenched and r²SCAN relaxed. They are from PBE0 with 1/ε∞ of exact exchange, in one snapshot of PET-MAD's zero-point and 300 K vibrations. The channel's edges are HSE06's at r²SCAN's lattice, with the valence edge raised as spin–orbit coupling raises r²SCAN's. The code is our DFT code, but for the channel's lattice and spin–orbit shift and the glass's ε∞, which are VASP's. VASP is version 6.6.1, in our patched build r9 for the channel, and its unpatched build for the permittivity. Stacks and cells of the glass are tested by their structures, with limits of our own, and those that fail are left out of the means. A stack fails if no chain of bonds leads through its insulator, if it holds a molecule of N₂, or if it partly crystallised. A cell of the glass fails for either of the last two reasons, and also counts as partly crystallised if neighbouring cations' bond-order vectors q₆ overlap by over 0.5 on average. One with a bond between two anions is also run in r²SCAN on 2×2×2 k-points, and fails unless it has a gap of at least 0.5 eV there. Any that fail several tests are counted under only one. The method's own check against measurements was made without these tests. In 2 of the 10 stacks that count, a cation is bonded to only a few of the film's anions, all on one side, and so may be reduced. In 3 of the 10 stacks that count, the potential bends inside the channel as if that had lost electrons to the film. The optical permittivity is from r²SCAN in VASP.", "check_against_measurements": {"summary": "This method failed its check, against internal photoemission from one group on 12 channels and photoemission from seven groups on silicon. Between channels, a change in the insulator's conduction edge over the channel's valence edge was 0.68 eV off (root mean square), where 0.5 was allowed and predicting no change gives 0.70. A change of insulator was 0.69 eV off for electrons, against 0.64, and 0.87 for holes, against 0.92. Without silica, both were about twice as far off as predicting no change. Against internal photoemission, the conduction edges of insulators other than silica lay 0.5 eV too low on silicon, on average, and 0.5 eV too high on germanium. Barriers for holes were 0.7 eV too high on average, and Al₂O₃'s and HfO₂'s on silicon 0.9 to 2.3 eV too high. Nine of the alloy channels weren't compared, SiGe among them. The channel's gap, which the barrier for electrons subtracts, is unchecked, as are the density, the permittivity and the bonds.", "properties": {}}, "caveats": ["The potential feels no long-range field, and it sets where the ions near the interface end up, and so the interface's dipole. Melting eight pairs again in r²SCAN moved their mean barriers by up to 0.7 eV, and the standard errors leave that out.", "A stack has a gap if r²SCAN gives it over 0.3 eV at its one k-point. The others are averaged in, and the mean is unsound if they are the majority.", "By our own rule, a cell is partly crystallised if its cations' strongest Bragg peak is over half a perfect crystal's. Glassy ones have 0.15 to 0.4 of it, and some lie between.", "The hybrid's gaps of these glasses can miss those of real films by about 2 eV either way. Silica's is 9.9 eV against a measured 8.9 (Afanas'ev and Stesmans, 2000)."], "percent_of_stacks_with_a_gap": 20.0, "channel_gap_ev": 1.117, "values": {"electron_barrier_ev": null, "hole_barrier_ev": null, "insulator_gap_ev": 2.882, "density_g_cm3": 5.702, "optical_permittivity": 4.558}, "standard_errors_of_sampling": {"electron_barrier_ev": null, "hole_barrier_ev": null, "insulator_gap_ev": 0.101, "density_g_cm3": 0.076, "optical_permittivity": 0.055}, "standard_deviation_between_stacks_ev": null, "with_the_glass_edges_from": {"r2scan": {"electron_barrier_ev": null, "hole_barrier_ev": null}, "hse06": {"electron_barrier_ev": null, "hole_barrier_ev": null}, "dielectric_dependent_pbe0_at_rest": {"electron_barrier_ev": null, "hole_barrier_ev": null}}, "tests_of_the_structures": {"stacks": {"calculated": 10, "passed": 10}, "cells_of_the_glass": {"calculated": 6, "passed": 4, "with_too_small_a_gap": 2}}, "definitions": "The barrier for holes is the channel's valence edge less the insulator's, and that for electrons is the insulator's conduction edge less the channel's. By our own rule, the glass's valence edge passes over one filled level for every 20 anions, which in oxides usually puts it 0.2 to 0.7 eV under the highest, and with nitrogen can put it further. Its conduction edge passes over up to as many empty levels that are spread over fewer than ten atoms.", "notes_on_the_results": {"why_null": "Most of this design's stacks have no gap, so charge can cross their interfaces and pin the line-up. The mean barriers are left null, as are those of each stack with no gap. Values of electron_barrier_ev, hole_barrier_ev and standard_deviation_between_stacks_ev that aren't known to be sound are left out."}, "run_times": ["r²SCAN and HSE06 on the channel's crystal in our DFT code (8 atoms): 26 s on 16 vCPUs (Intel Xeon).", "melt, quench and vibrations of the glass with PET-MAD, 6 runs (114 atoms): 2,376 to 3,893 s each on 4 vCPUs (AMD EPYC).", "r²SCAN relaxation of the glass in our DFT code, 6 runs (114 atoms): 214 to 729 s each on 16 vCPUs (AMD EPYC, Intel Xeon).", "levels of the glass in our DFT code, once with HSE06 and twice with dielectric-dependent PBE0, 6 runs (114 atoms): 359 to 646 s each on 16 vCPUs (AMD EPYC).", "melt and quench of the insulator on the channel with PET-MAD, 10 runs (232 atoms): 570 to 1,318 s each on 16 vCPUs (AMD EPYC, Intel Xeon).", "r²SCAN relaxation of the stack in our DFT code, 10 runs (232 atoms): 145 to 749 s each on 16 vCPUs (AMD EPYC, Intel Xeon).", "r²SCAN bands of the glass on 2×2×2 k-points in our DFT code, 2 runs (114 atoms): 33 to 80 s each on 16 vCPUs (AMD EPYC, Intel Xeon)."]}